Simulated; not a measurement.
{"material": "YIn₃ on InAlP₂(001)", "family": "metallic compounds on III–V and II–VI semiconductors", "design": {"semiconductor": "InAlP2", "face": "(001)", "contact": "YIn3"}, "name": "YIn₃ on InAlP₂(001)", "semiconductor": "InAlP2", "semiconductor_face": "(001)", "contact": "YIn3", "contact_structure": "relaxed from COD 1539399", "contact_space_group": "Pm-3m", "spin": "none, so any magnetic order is left out", "terminating_element": null, "segregated_element": null, "method": "Periodic cells of alternating semiconductor and contact, each with two interfaces and its own orientation of the contact, which takes the strain. The learned potential PET-MAD chose each cell's endings and arrangement. Our DFT code then relaxed all but the semiconductor's middle in r²SCAN (PAW, 480 eV). A barrier joins r²SCAN's Fermi level to the bulk's HSE06 band edges through the electrostatic potential in that middle, with spin–orbit coupling in the valence edge. It and the interface energy are means of the cell's two interfaces. The interface energy is against the bulk semiconductor and the strained contact, whose strain energy is the learned potential's, at the chemical potentials given, which are in the middle of any range that is left free, and against the pure element for any added atoms. That with no reservoir has each cell at the potentials that favour it least, of those that the two crystals allow with the difference between the two mixed elements held as given. A relaxation has settled once its forces are under 0.12 eV/Å and the next step promises under 0.03 eV, or once they are under 0.35 eV/Å and two steps have gained under 0.03 eV.", "check_against_measurements": {"summary": "This method failed its comparison with measurements on such contacts. Against 47 published barriers of cleanly laid contacts on III–V crystals, nearly all pure metals and two on an antimony-covered face, it was 0.30 eV off (root mean square), and 0.19 eV too low on average. The difference between two contacts on one crystal was 0.22 eV off, which is worse than the 0.17 eV of predicting none, though the difference between two semiconductors under one metal did beat that. These compounds, the ordered alloys and interface energies are unchecked. So these values are this method's, and aren't known to be a real contact's.", "properties": {}}, "notes": ["with one cell, the barrier is that of the arrangement found, and another search could give a different one", "every interface is clean and at 0 K; the search lets the outer 3 to 4 Å of each crystal mix, which for a reactive metal can take up most or all of the contact, as that may be only 11 Å thick", "the search is short and can miss the lowest arrangement, and the barriers have no image lowering or band bending", "the k-mesh is shifted to leave out the zone's centre, so states at a band's very edge aren't sampled; a negative barrier means that the Fermi level lies in the band, and its size is rough", "VASP supplied the band edges' small steps from the k-mesh to the true extrema, and the spin–orbit shift", "the two mixed elements' chemical potentials differ as the energies of formation of InP and AlP do, or as nearly as the contact allows", "InAlP₂ is an ordered crystal, which stands for the alloy with equal parts"], "caution": "Some of these results are doubtful; see the notes after them.", "electron_barrier_eV": 0.65, "hole_barrier_eV": 1.58, "hse06_band_gap_eV": 2.23, "interface_energy_J_per_m2": 0.09, "interface_energy_with_no_reservoir_J_per_m2": 0.7, "values_are": "means over the cells", "cells_without_a_result": 0, "barrier_standard_error_eV": 0.14, "barrier_standard_error_is": "from the 0.14 eV by which such a contact's cells usually scatter", "chemical_potentials_against_the_elements_eV": {"In": -0.36, "Al": -1.1, "P": -0.37, "Y": -1.08}, "cells": [{"contact_face": "(100)", "contact_strains_percent": [-2.8, -2.8], "area_angstrom2": 80.5, "formula": "Al20In56P45Y16", "electron_barrier_eV": 0.65, "hole_barrier_eV": 1.58, "interface_energy_J_per_m2": 0.09, "k_mesh": [4, 4, 1], "largest_force_eV_per_angstrom": 0.065, "relaxation_settled": true, "thickest_mixed_layer_angstrom": 0.0, "contact_atoms": 52, "contact_atoms_over_3.6_angstrom_from_the_semiconductors": 40, "structure_from_the_learned_potential": {"lattice_angstrom": [[4.012, 8.024, 0.0], [-8.024, 4.012, 0.0], [4.001, -2.031, 40.336]], "species": ["In", "In", "In", "In", "In", "In", "In", "In", "Y", "In", "In", "Y", "Y", "Y", "P", "P", "P", "P", "P", "In", "In", "In", "In", "In", "P", "P", "P", "P", "P", "Al", "Al", "Al", "Al", "Al", "P", "P", "P", "P", "P", "In", "In", "In", "In", "In", "P", "P", "P", "P", "P", "Al", "Al", "Al", "Al", "Al", "P", "P", "P", "P", "P", "In", "In", "In", "In", "In", "P", "P", "P", "P", "P", "Al", "Al", "Al", "Al", "Al", "P", "P", "P", "P", "P", "In", "In", "In", "In", "In", "P", "P", "P", "P", "P", "Al", "Al", "Al", "Al", "Al", "P", "P", "P", "P", "P", "Y", "Y", "Y", "In", "In", "Y", "In", "In", "In", "In", "In", "In", "In", "In", "Y", "Y", "Y", "Y", "In", "In", "In", "In", "In", "In", "In", "In", "In", "In", "In", "In", "Y", "Y", "Y", "Y", "In", "In", "In", "In"], "cartesian_positions_angstrom": [[-3.923, 11.081, -15.456], [-0.07, 8.988, -15.455], [-2.017, 5.167, -15.35], [-5.973, 6.888, -15.35], [-1.343, 2.12, -15.398], [1.352, 5.924, -15.398], [-3.13, 8.14, -15.279], [-4.869, 3.914, -15.278], [0.013, 4.017, -13.16], [-0.181, 7.139, -13.151], [0.22, 0.902, -13.166], [-3.996, 6.029, -12.841], [-4.124, 9.8, -12.545], [-3.877, 2.254, -12.547], [2.018, 8.025, -11.625], [-2.05, 8.162, -11.539], [-5.951, 3.889, -11.536], [-2.141, 4.109, -11.463], [-5.861, 7.946, -11.462], [1.941, 6.029, -9.888], [-1.935, 2.013, -9.891], [-5.987, 5.932, -9.865], [-2.032, 6.122, -9.861], [-2.003, 10.038, -9.702], [0.028, 2.007, -8.327], [-0.022, 6.03, -8.325], [-4.074, 10.053, -8.278], [-3.942, 1.994, -8.278], [-4.01, 6.025, -8.272], [0.004, 4.019, -7.015], [-3.984, 4.02, -6.984], [-4.03, 8.03, -6.983], [0.002, 0.018, -6.984], [0.007, 8.019, -6.982], [-6.005, 4.012, -5.711], [1.993, 4.015, -5.706], [2.011, 8.024, -5.699], [-1.985, 4.009, -5.706], [-2.009, 8.024, -5.711], [-2.006, 10.03, -4.14], [-6.018, 6.018, -4.14], [2.006, 6.018, -4.14], [-2.006, 2.006, -4.14], [-2.006, 6.018, -4.14], [0.0, 10.03, -2.588], [-4.012, 6.018, -2.588], [-4.012, 10.03, -2.588], [0.0, 2.006, -2.588], [0.0, 6.018, -2.588], [-4.012, 4.012, -1.294], [-4.012, 8.024, -1.294], [0.0, 0.0, -1.294], [0.0, 4.012, -1.294], [0.0, 8.024, -1.294], [-6.018, 4.012, 0.0], [2.006, 4.012, 0.0], [2.006, 8.024, 0.0], [-2.006, 4.012, 0.0], [-2.006, 8.024, 0.0], [-2.006, 10.03, 1.552], [-6.018, 6.018, 1.552], [2.006, 6.018, 1.552], [-2.006, 2.006, 1.552], [-2.006, 6.018, 1.552], [0.0, 10.03, 3.104], [-4.012, 6.018, 3.104], [-4.012, 10.03, 3.104], [0.0, 2.006, 3.104], [0.0, 6.018, 3.104], [-4.012, 4.012, 4.398], [-4.012, 8.024, 4.398], [0.0, 0.0, 4.398], [0.0, 4.012, 4.398], [0.0, 8.024, 4.398], [-6.022, 3.996, 5.702], [2.005, 3.991, 5.706], [2.006, 8.017, 5.699], [-2.004, 4.02, 5.707], [-2.001, 8.027, 5.701], [-2.021, 2.004, 7.228], [2.01, 6.008, 7.228], [-2.012, 10.023, 7.254], [-2.009, 6.032, 7.249], [-6.024, 5.992, 7.25], [-4.015, 6.003, 8.798], [-0.028, 1.944, 8.809], [0.019, 6.048, 8.81], [-4.023, 9.982, 8.812], [-4.01, 2.021, 8.811], [-0.001, 3.995, 10.01], [-4.005, 11.944, 10.115], [-4.063, 7.997, 10.117], [-3.968, 4.007, 10.114], [-0.015, 8.083, 10.116], [-5.958, 4.111, 11.456], [-2.07, 7.886, 11.46], [1.917, 3.922, 11.517], [-1.924, 4.064, 11.513], [2.001, 8.007, 11.562], [-0.278, 6.123, 12.586], [0.269, 1.853, 12.584], [-4.019, 6.002, 12.853], [-2.887, 2.131, 13.107], [2.878, 5.864, 13.107], [-2.01, 10.011, 13.194], [-6.134, 6.849, 15.296], [-1.899, 5.154, 15.299], [-3.916, 11.373, 15.409], [-0.099, 8.65, 15.406], [-4.859, 4.016, 15.363], [-3.176, 7.988, 15.364], [-1.079, 2.074, 15.458], [1.076, 5.918, 15.462], [-2.006, 10.012, 17.745], [2.005, 8.007, 17.876], [-4.013, 6.001, 17.848], [-0.002, 3.993, 17.862], [-6.985, 5.025, 17.877], [-3.018, 2.986, 17.638], [-5.01, 9.019, 17.649], [-1.044, 6.977, 17.874], [-4.995, 3.991, 20.188], [-1.04, 2.014, 20.17], [-3.032, 8.01, 20.19], [1.03, 5.977, 20.17], [-4.008, 10.973, 20.152], [-0.004, 9.052, 20.154], [-5.983, 7.033, 20.184], [-2.041, 4.968, 20.184], [-2.005, 10.012, 22.484], [2.007, 8.005, 22.464], [-4.01, 5.998, 22.605], [0.002, 3.993, 22.494], [-7.048, 5.035, 22.471], [-3.017, 2.992, 22.717], [-5.008, 9.008, 22.705], [-0.978, 6.967, 22.475]]}, "structure_relaxed_in_r2scan": {"lattice_angstrom": [[4.012, 8.024, 0.0], [-8.024, 4.012, 0.0], [4.004, -2.028, 40.401]], "species": ["In", "In", "In", "In", "In", "In", "In", "In", "Y", "In", "In", "Y", "Y", "Y", "P", "P", "P", "P", "P", "In", "In", "In", "In", "In", "P", "P", "P", "P", "P", "Al", "Al", "Al", "Al", "Al", "P", "P", "P", "P", "P", "In", "In", "In", "In", "In", "P", "P", "P", "P", "P", "Al", "Al", "Al", "Al", "Al", "P", "P", "P", "P", "P", "In", "In", "In", "In", "In", "P", "P", "P", "P", "P", "Al", "Al", "Al", "Al", "Al", "P", "P", "P", "P", "P", "In", "In", "In", "In", "In", "P", "P", "P", "P", "P", "Al", "Al", "Al", "Al", "Al", "P", "P", "P", "P", "P", "Y", "Y", "Y", "In", "In", "Y", "In", "In", "In", "In", "In", "In", "In", "In", "Y", "Y", "Y", "Y", "In", "In", "In", "In", "In", "In", "In", "In", "In", "In", "In", "In", "Y", "Y", "Y", "Y", "In", "In", "In", "In"], "cartesian_positions_angstrom": [[-3.907, 11.132, -15.435], [-0.09, 8.932, -15.435], [-2.016, 5.224, -15.384], [-5.992, 6.822, -15.386], [-1.364, 2.103, -15.427], [1.374, 5.931, -15.427], [-3.191, 8.145, -15.29], [-4.817, 3.899, -15.292], [0.007, 4.016, -13.22], [-0.164, 7.113, -13.104], [0.192, 0.921, -13.114], [-4.005, 6.024, -12.81], [-4.127, 9.794, -12.539], [-3.884, 2.253, -12.542], [2.016, 8.027, -11.568], [-2.084, 8.142, -11.528], [-5.927, 3.899, -11.525], [-2.136, 4.106, -11.469], [-5.874, 7.937, -11.467], [1.94, 6.019, -9.885], [-1.934, 2.011, -9.885], [-5.975, 5.926, -9.865], [-2.041, 6.116, -9.866], [-2.003, 10.031, -9.73], [0.036, 2.002, -8.315], [-0.03, 6.026, -8.314], [-4.068, 10.044, -8.269], [-3.95, 1.994, -8.27], [-4.008, 6.019, -8.25], [0.003, 4.013, -7.016], [-3.989, 4.007, -6.98], [-4.029, 8.03, -6.98], [-0.002, 0.006, -6.985], [0.008, 8.02, -6.984], [-6.01, 4.012, -5.699], [1.991, 4.016, -5.692], [2.009, 8.024, -5.687], [-1.986, 4.009, -5.693], [-2.008, 8.025, -5.698], [-2.006, 10.03, -4.14], [-6.018, 6.018, -4.14], [2.006, 6.018, -4.14], [-2.006, 2.006, -4.14], [-2.006, 6.018, -4.14], [0.0, 10.03, -2.588], [-4.012, 6.018, -2.588], [-4.012, 10.03, -2.588], [0.0, 2.006, -2.588], [0.0, 6.018, -2.588], [-4.012, 4.012, -1.294], [-4.012, 8.024, -1.294], [0.0, 0.0, -1.294], [0.0, 4.012, -1.294], [0.0, 8.024, -1.294], [-6.018, 4.012, 0.0], [2.006, 4.012, 0.0], [2.006, 8.024, 0.0], [-2.006, 4.012, 0.0], [-2.006, 8.024, 0.0], [-2.006, 10.03, 1.552], [-6.018, 6.018, 1.552], [2.006, 6.018, 1.552], [-2.006, 2.006, 1.552], [-2.006, 6.018, 1.552], [0.0, 10.03, 3.104], [-4.012, 6.018, 3.104], [-4.012, 10.03, 3.104], [0.0, 2.006, 3.104], [0.0, 6.018, 3.104], [-4.012, 4.012, 4.398], [-4.012, 8.024, 4.398], [0.0, 0.0, 4.398], [0.0, 4.012, 4.398], [0.0, 8.024, 4.398], [-6.022, 4.005, 5.693], [2.005, 3.996, 5.699], [2.006, 8.02, 5.686], [-2.006, 4.02, 5.7], [-2.002, 8.022, 5.693], [-2.011, 2.001, 7.236], [2.007, 6.013, 7.236], [-2.007, 10.024, 7.25], [-2.004, 6.028, 7.265], [-6.022, 5.997, 7.264], [-4.014, 6.008, 8.801], [-0.025, 1.947, 8.801], [0.022, 6.057, 8.802], [-4.015, 9.981, 8.798], [-4.012, 2.033, 8.798], [-0.002, 4.001, 10.003], [-4.013, 11.936, 10.11], [-4.063, 8.008, 10.119], [-3.965, 4.006, 10.117], [-0.003, 8.101, 10.111], [-5.965, 4.117, 11.453], [-2.062, 7.891, 11.454], [1.913, 3.911, 11.477], [-1.918, 4.088, 11.474], [2.004, 8.013, 11.505], [-0.271, 6.118, 12.565], [0.266, 1.876, 12.564], [-4.015, 6.002, 12.827], [-2.922, 2.129, 13.047], [2.917, 5.874, 13.043], [-2.008, 10.015, 13.238], [-6.137, 6.794, 15.283], [-1.892, 5.208, 15.282], [-3.929, 11.387, 15.425], [-0.087, 8.64, 15.423], [-4.794, 4.003, 15.371], [-3.235, 8.0, 15.37], [-1.139, 2.081, 15.422], [1.136, 5.91, 15.421], [-2.007, 10.012, 17.747], [2.005, 8.007, 17.899], [-4.013, 6.001, 17.895], [-0.001, 3.993, 17.829], [-6.993, 5.02, 17.903], [-3.004, 3.0, 17.683], [-5.023, 9.002, 17.684], [-1.032, 6.98, 17.9], [-4.997, 3.987, 20.203], [-1.018, 2.001, 20.186], [-3.027, 8.013, 20.202], [1.016, 5.987, 20.185], [-4.015, 10.987, 20.176], [0.002, 9.036, 20.175], [-5.992, 7.036, 20.208], [-2.033, 4.964, 20.207], [-2.006, 10.011, 22.5], [2.006, 8.005, 22.526], [-4.012, 6.0, 22.655], [-0.0, 3.994, 22.499], [-7.039, 5.015, 22.482], [-3.009, 2.974, 22.706], [-5.016, 9.025, 22.704], [-0.986, 6.984, 22.482]]}}], "notes_on_the_results": {"notes": ["the search could add or remove atoms at the chemical potentials given, as if from a reservoir, and the interface energy includes what that gained; had the two crystals been their only source, with pure elements left over or the alloy's proportions shifted, the same cells would give 0.70 J/m², or less if those elements reacted in turn", "along (001) this ordered alloy is a stack of pure planes, and the search tried only three of each face's four endings, so which parent compound's layer meets the contact, and a surplus of up to a plane, may come from that limit or from only a slight preference"]}, "run_times": ["structure search with the learned potential PET-MAD, 2 runs (137 to 150 atoms): 627 to 682 s each on 16 vCPUs (AMD EPYC).", "r²SCAN relaxation in our DFT code (137 atoms): 186 s on 16 vCPUs (Intel Xeon).", "r²SCAN single point in our DFT code (137 atoms): 645 s on 16 vCPUs (AMD EPYC)."]}